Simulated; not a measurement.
{"formula": "YNiC2", "space_group": "Amm2", "property": "the elastic constants, and the bulk, shear and Young's moduli, in HSE06", "method": {"name": "small strains in HSE06, starting from the crystal as relaxed in HSE06", "program": "dft", "run_in": "HSE06", "as_run": ["The DFT code strained the relaxed crystal in HSE06. Its stresses are corrected for a coarse k-mesh by runs of r²SCAN. r²SCAN has next to no gap there, so a second coarse mesh checks that correction."], "by_quantity": ["bulk modulus: HSE06, Hill's mean"], "in_general": "The crystal is relaxed in HSE06, with D3 dispersion if its ground state is in HSE06+D3 or has layers, chains or molecules, and strained slightly along each independent direction, in its magnetic order. Each cell's atoms are relaxed on a coarse k-mesh, and r²SCAN's change of stress on a fine one corrects for that, except in magnetic, correlated or nearly gapless insulators. The moduli are Hill's means at 0 K. The DFT code relaxes the crystal and each strained cell's atoms, and gives the stresses. Our own scripts combine them and fit the constants.", "caveats": ["Those differ slightly, which adds to the error of any difference between the runs, and can by itself fail a check."]}, "structure": {"cell": {"a": 3.585, "b": 4.469, "c": 5.994}, "sites": [["Y", "2a", 0, 0, 0], ["Ni", "2b", 0.5, 0, 0.3935], ["C", "4e", 0.5, 0.152, 0.6998]], "relaxed_in": "HSE06", "starting_structure": "a calculated one from the Materials Project"}, "values": {"bulk_modulus_in_HSE06_in_GPa": 167, "shear_modulus_in_HSE06_in_GPa": 109, "Young's_modulus_in_HSE06_in_GPa": 268}, "notes_on_the_results": {"notes": ["The DFT code strained the relaxed crystal in HSE06. Its stresses are corrected for a coarse k-mesh by runs of r²SCAN. r²SCAN has next to no gap there, so a second coarse mesh checks that correction.", "Elastic constants in GPa (atoms relaxed under strains of about 2%, x along a and y in the plane of a and b): C₁₁ = 231, C₁₂ = 69.6, C₁₃ = 67.2, C₂₂ = 395, C₂₃ = 162, C₃₃ = 355, C₄₄ = 152, C₅₅ = 91.7, C₆₆ = 89.0.", "A polycrystal, by Hill's mean: bulk modulus 167 GPa, shear modulus 109 GPa, Young's modulus 268 GPa, Poisson's ratio 0.23.", "With 756 k-points on the coarse mesh in place of 729, the bulk and shear moduli are 167 and 109 GPa, and single strains' stiffnesses move by up to 1%.", "Held at HSE06's lattice and not its own, and with its atoms relaxed, r²SCAN gives a bulk modulus of 172 GPa and a shear modulus of 107 GPa."], "on_the_method": {"caveats": ["With 756 k-points on the coarse mesh in place of 729, the bulk and shear moduli are 167 and 109 GPa, and single strains' stiffnesses move by up to 1%."]}}, "run_times": {"this_calculation": ["r²SCAN relaxation in a fixed cell for the elastic constants, 7 runs (4 atoms, 8,400 k-points): from 92 s (5 steps) to 5.6 min (6 steps) on 16 vCPUs, summing to 17 min.", "HSE06 relaxation in a fixed cell for the elastic constants, 6 runs (4 atoms, 9×9×9 k-mesh): from 2.7 min (4 steps) to 7.1 min (5 steps) on 16 vCPUs, summing to 29 min.", "r²SCAN single point for the elastic constants, 12 runs (4 atoms): from 22 s (9×9×9 k-mesh) to 24 s (756 k-points) on 4 vCPUs (Intel Xeon), summing to 4.6 min.", "r²SCAN single point for the elastic constants, 6 runs (4 atoms, 8,400 k-points): 18 to 47 s each on 16 vCPUs, summing to 3.5 min.", "HSE06 single point for the elastic constants, 6 runs (4 atoms, 756 k-points): 66 s to 3.1 min each on 16 vCPUs, summing to 11 min.", "Together these used 16 vCPU-hours."]}}